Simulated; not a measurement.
{"formula": "Li2GaMoF8", "space_group": "Cmmm", "property": "magnetic ground state among collinear orders", "method": {"name": "r²SCAN+U (U = 2.7 eV on Mo)", "program": "dft", "known_error": "On oxides and halides with a U in our tests, it told rightly whether a magnet has a net moment or is an antiferromagnet in 158 of 184, missed measured ordered moments by 0.3 μB on average, and gave an order to 10 of 11 that really have none. Its competing phases and elements may have used any of our builds. Put on one zero, their energies agreed within 0.13 meV per atom in nine of ten, but about one magnetic run in fifty ended in another state."}, "notes": ["The moments are spins alone, and a site's is that within a sphere whose radius is about 0.4 of its atom's shortest bond. That holds only a third to three quarters of a 4d or 5d ion's spin.", "A label such as F2 counts that element's sites, in the structure's order.", "The gap in r²SCAN+U may be too narrow, but a U on Mo or W can also open a gap in a crystal that is really a metal."], "caution": "Some of these results are doubtful; see the notes after them.", "structure": {"cell": {"a": 6.491, "b": 6.614, "c": 6.249}, "sites": [["Li", "4k", 0, 0, 0.2456], ["Ga", "2b", 0.5, 0, 0], ["Mo", "2c", 0.5, 0, 0.5], ["F", "4g", 0.2158, 0, 0], ["F", "4h", 0.1892, 0, 0.5], ["F", "8n", 0, 0.3077, 0.2338]], "relaxed_in": "r²SCAN+U (U = 2.7 eV on Mo)", "starting_structure": "a calculated one from the Alexandria database"}, "values": {"magnetic_order": "ferromagnetic", "kind_of_order_is_decided_in_this_method": false, "net_moment_μB_per_formula_unit": 3.0, "magnetisation_T": 0.26, "site_moments_μB": {"Mo": 1.69, "F2": 0.04}, "list_of_orders": [{"order": "spins opposed in none of the Mo–Mo pairs at 4.63 Å and all at 6.25 Å", "energy_meV_per_magnetic_atom": -0.2}, {"order": "spins opposed in half of the Mo–Mo pairs at 4.63 Å and all at 6.25 Å", "energy_meV_per_magnetic_atom": -0.1}, {"order": "parallel spins", "energy_meV_per_magnetic_atom": 0}, {"order": "spins opposed in half of the Mo–Mo pairs at 4.63 Å and none at 6.25 Å", "energy_meV_per_magnetic_atom": 0.1}, {"order": "spins opposed in all of the Mo–Mo pairs at 4.63 Å and all at 6.25 Å", "energy_meV_per_magnetic_atom": 0.3}]}, "ground_state": {"method": "r²SCAN+U", "program": "dft", "energy_above_hull_meV_per_atom": 23}, "notes_on_the_results": {"notes": ["By their coarse meshes of k-points, the list's energies can be several meV off.", "The lowest orders that were compared lie within 1 meV per magnetic atom of each other, so in this method the crystal would order only below about 10 K, if at all, unless other pairs of spins couple more strongly.", "The magnetic order is undecided, since the lowest states are too close to rank with confidence. One of them has opposed spins and no net moment, and the values are for another.", "No state is clearly lower than this one, of those found from seven collinear starts. The list's distances and energies, per Mo, are from rougher runs with fewer k-points, on the structure relaxed from parallel spins. With the full k-points, and relaxed only where that promised a gain, the best other state lies 0.2 meV per Mo lower. That is so slight that parallel spins are shown by convention. The gap depends on the order: in r²SCAN+U and on the same k-points, another state, with opposed spins and no net moment, has a gap that is 0.13 eV wider. In the rougher runs, an opposed order at +0.3 meV per Mo has a gap in r²SCAN+U that is 0.29 eV wider than parallel spins'. The list leaves out further states, from +0.5 up."]}}